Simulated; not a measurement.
{"formula": "LaY2Sb3", "space_group": "P-3m1", "property": "plasma frequency and Fermi velocity", "method": {"name": "r²SCAN+rVV10", "program": "The DFT code and BoltzTraP2 26.3.1", "known_error": "In our tests on 28 metals, its plasma frequencies missed the measured ones by 13% in the median and were mostly too high, most of all in the magnets Fe and FeSn, at 1.7 and 2.6 times the measured."}, "notes": ["BoltzTraP2 interpolated the bands from 303 irreducible k-points. The sums over the Fermi surface are at 300 K, without spin–orbit coupling. The plasma frequency is Drude's, unscreened. All electrons are taken to have one mean free path λ, which isn't calculated. Correlations that make electrons heavier are left out."], "structure": {"cell": {"a": 4.455, "c": 10.909}, "sites": [["La", "1a", 0, 0, 0], ["Y", "2d", "1/3", "2/3", 0.3393], ["Sb", "1b", 0, 0, 0.5], ["Sb", "2d", "1/3", "2/3", 0.8213]], "relaxed_in": "r²SCAN+rVV10", "starting_structure": "a calculated one from the Open Quantum Materials Database"}, "values": {"plasma_frequency_eV": 1.83, "rms_fermi_velocity_1e5_m_per_s": 6.11, "resistivity_times_mean_free_path_1e-16_ohm_m2": 91.3, "lowest_plasma_frequency_eV": 1.82, "highest_plasma_frequency_eV": 1.84, "resistivity_times_mean_free_path_along_best_axis_1e-16_ohm_m2": 90.9, "resistivity_times_mean_free_path_along_worst_axis_1e-16_ohm_m2": 92.2}, "ground_state": {"method": "r²SCAN+rVV10", "program": "dft", "energy_above_hull_meV_per_atom": 7, "magnetic_order": "none"}, "notes_on_the_results": {"notes": ["The plasma frequency is 1.84 eV in the ab plane and 1.82 along c, with a root mean square of 1.83. On their own k-mesh, these sums have 0.11 states per eV and atom at the Fermi level.", "The resistivity times λ is 90.9 × 10⁻¹⁶ Ω m² in the ab plane and 92.2 along c, with a harmonic mean of 91.3."]}, "run_times": {"this_property": ["r²SCAN+rVV10 single point with band energies (6 atoms, 243 k-points, bands at 60 k-points): 14 s on 4 vCPUs (AMD EPYC).", "r²SCAN+rVV10 single point with band energies, 4 runs (6 atoms, 243 k-points): from 9 s (bands at 119 k-points) to 11 s (bands at 303 k-points) on 16 vCPUs (AMD EPYC), summing to 40 s.", "BoltzTraP2, band interpolation and Boltzmann transport, 3 runs (6 atoms, 4 bands): from 4 s (60 irreducible k-points) to 4 s (303 irreducible k-points) on 4 vCPUs (AMD EPYC), summing to 12 s.", "Together these used 12 vCPU-minutes."]}}